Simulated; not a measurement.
{"formula": "C6H8N10O11", "space_group": "P-1", "property": "relaxed structure and formation energy", "method": {"name": "r²SCAN+rVV10", "program": "dft", "known_error": "On molecular and organic crystals with hydrogen in our tests, none with a Hubbard U, it put 14 formation energies 0.1 eV per atom below their measured enthalpies, and made volumes 5% too small, on average. Its competing phases and elements may have used any of our builds. Put on one zero, their energies agreed within 0.13 meV per atom in nine of ten, but about one magnetic run in fifty ended in another state."}, "notes": ["The hull is built from a list of measured and predicted phases of these elements, in the same method. Most of those were relaxed by a learned potential and then loosely by DFT, which in a few left the potential's cell as it was.", "The formation energy leaves out zero-point energy, which matters with so much hydrogen, and in our tests those of compounds rich in N–H bonds lay 0.06 to 0.19 eV per atom below their measured enthalpies.", "The cohesive energy is relative to free atoms, and not to free molecules.", "An organic compound can lie far above the hull and still keep, since its bonds change only over high barriers.", "The groups are judged by their atoms' distances, and leave out bonds to metals.", "A label such as C1 counts that element's sites, in the structure's order.", "The formation energy is relative to graphite, H₂ molecules, O₂ molecules and N₂ molecules.", "Our list of phases has no other structure of this formula, so none was compared.", "In a crystal of molecules, the gap in r²SCAN+rVV10 was typically 35 to 45% narrower than by G₀W₀ in our tests."], "structure": {"cell": {"a": 7.512, "b": 9.236, "c": 10.416, "alpha": 93.31, "beta": 105.45, "gamma": 100.14}, "sites": [["C", "2i", 0.0803, 0.2481, 0.4024], ["C", "2i", 0.1417, 0.9706, 0.6878], ["C", "2i", 0.2139, 0.1022, 0.9291], ["C", "2i", 0.245, 0.0782, 0.7984], ["C", "2i", 0.2427, 0.3541, 0.4013], ["C", "2i", 0.3606, 0.357, 0.3107], ["H", "2i", 0.1434, 0.4863, 0.8855], ["H", "2i", 0.1243, 0.659, 0.936], ["H", "2i", 0.1459, 0.8092, 0.38], ["H", "2i", 0.2667, 0.7215, 0.2991], ["H", "2i", 0.3098, 0.5876, 0.012], ["H", "2i", 0.2714, 0.9009, 0.2858], ["H", "2i", 0.2902, 0.6349, 0.8581], ["H", "2i", 0.3784, 0.8458, 0.4339], ["O", "2i", 0.0038, 0.1342, 0.3066], ["O", "2i", 0.0706, 0.2848, 0.8504], ["O", "2i", 0.0776, 0.2372, 0.0541], ["O", "2i", 0.1434, 0.4114, 0.5681], ["O", "2i", 0.2312, 0.5379, 0.2138], ["O", "2i", 0.228, 0.0117, 0.1316], ["O", "2i", 0.323, 0.8976, 0.9808], ["O", "2i", 0.3481, 0.1144, 0.6287], ["O", "2i", 0.4097, 0.7499, 0.7439], ["O", "2i", 0.4526, 0.4684, 0.1413], ["O", "2i", 0.4461, 0.157, 0.3969], ["N", "2i", 0.0211, 0.2822, 0.5047], ["N", "2i", 0.1184, 0.2117, 0.9484], ["N", "2i", 0.204, 0.9929, 0.5844], ["N", "2i", 0.2154, 0.5928, 0.9215], ["N", "2i", 0.2563, 0.0002, 0.0197], ["N", "2i", 0.266, 0.8205, 0.3496], ["N", "2i", 0.2772, 0.4535, 0.5039], ["N", "2i", 0.3527, 0.4579, 0.2192], ["N", "2i", 0.3724, 0.1649, 0.7593], ["N", "2i", 0.4728, 0.2523, 0.319]], "relaxed_in": "r²SCAN+rVV10", "before_relaxation": {"source": "a measured one from the Crystallography Open Database", "space_group": "P-1", "cell": {"a": 7.691, "b": 9.29, "c": 10.564, "alpha": 94.5, "beta": 104.17, "gamma": 100.37}, "sites": [["C", "2i", 0.08, 0.2498, 0.4029], ["C", "2i", 0.1394, 0.9681, 0.6883], ["C", "2i", 0.209, 0.1003, 0.9279], ["C", "2i", 0.2395, 0.0754, 0.7984], ["C", "2i", 0.241, 0.3541, 0.4035], ["C", "2i", 0.3577, 0.3579, 0.3132], ["H", "2i", 0.148, 0.494, 0.904], ["H", "2i", 0.161, 0.672, 0.933], ["H", "2i", 0.167, 0.828, 0.374], ["H", "2i", 0.255, 0.725, 0.31], ["H", "2i", 0.29, 0.585, 0.008], ["H", "2i", 0.294, 0.909, 0.29], ["H", "2i", 0.302, 0.61, 0.873], ["H", "2i", 0.357, 0.824, 0.401], ["O", "2i", 0.0056, 0.1359, 0.3064], ["O", "2i", 0.0669, 0.2792, 0.8562], ["O", "2i", 0.0758, 0.2316, 0.0563], ["O", "2i", 0.142, 0.4099, 0.5695], ["O", "2i", 0.2295, 0.5343, 0.2185], ["O", "2i", 0.2339, 0.0147, 0.1289], ["O", "2i", 0.321, 0.9006, 0.9757], ["O", "2i", 0.3456, 0.1093, 0.6318], ["O", "2i", 0.4119, 0.7406, 0.7403], ["O", "2i", 0.4422, 0.4631, 0.1427], ["O", "2i", 0.4543, 0.1683, 0.4026], ["N", "2i", 0.0201, 0.2821, 0.5033], ["N", "2i", 0.1157, 0.2068, 0.9507], ["N", "2i", 0.2017, 0.9875, 0.5874], ["N", "2i", 0.2201, 0.5902, 0.9236], ["N", "2i", 0.2561, 0.0018, 0.0168], ["N", "2i", 0.2656, 0.8279, 0.3449], ["N", "2i", 0.2758, 0.4521, 0.5063], ["N", "2i", 0.347, 0.4546, 0.2222], ["N", "2i", 0.3665, 0.1606, 0.762], ["N", "2i", 0.4739, 0.2595, 0.3227]]}}, "values": {"formation_energy_eV_per_atom": -0.175, "energy_above_hull_meV_per_atom": 648, "cohesive_energy_eV_per_atom": 4.3, "band_gap_eV": 2.8, "gap_is_direct": false, "least_direct_gap_eV": 2.81, "density_g_per_cm3": 1.93, "volume_Å3_per_atom": 9.74, "magnetic_order": "none", "covalent_groups_of_non_metals_per_formula_unit": {"C6N8O11": 1, "NH4": 2}, "dimensions_of_bonding": 0, "is_polar": false, "nearest_neighbours_Å": {"H–N": 1.02, "O–N": 1.23, "C–N": 1.3, "C–O": 1.34}, "neighbours": {"C1 and C2": "1 N at 1.30 Å, 1 O at 1.34 Å and 1 C at 1.43 Å", "C3 and C6": "2 N at 1.37 to 1.39 Å and 1 C at 1.45 Å", "C4 and C5": "1 N at 1.30 to 1.31 Å and 2 C at 1.43 to 1.45 Å", "H1, H2, H4, H5, H6, H7 and H8": "1 N at 1.03 Å, facing 1 O at 1.81 to 2.00 Å (N–H···O 150 to 172°)", "H3": "1 N at 1.02 Å, facing 1 N at 2.07 Å (N–H···N 152°)", "O1": "2 C at 1.34 Å (122° apart)", "O2, O3, O5, O6, O7, O9, O10 and O11": "1 N at 1.23 to 1.26 Å", "O4 and O8": "2 N at 1.36 to 1.38 Å (111 to 112° apart)", "N1, N3, N7 and N9": "1 C at 1.30 to 1.31 Å and 1 O at 1.36 to 1.38 Å (C–N–O 104 to 107°)", "N2, N5, N8 and N10": "2 O at 1.23 to 1.26 Å and 1 C at 1.37 to 1.39 Å", "N4 and N6": "4 H at 1.02 to 1.03 Å"}, "lowest_mixture_of_other_formulas": [{"formula": "NH4HCO3", "space_group": "Pccn", "share_of_atoms": 0.333, "formation_energy_eV_per_atom": -0.965, "structure_is_from": "the Materials Project"}, {"formula": "C3H3O3N3", "space_group": "C2/c", "share_of_atoms": 0.248, "formation_energy_eV_per_atom": -0.711, "structure_is_from": "the Materials Project"}, {"formula": "CO2", "space_group": "Pa-3", "share_of_atoms": 0.229, "formation_energy_eV_per_atom": -1.384, "structure_is_from": "the Materials Project"}, {"formula": "N2", "space_group": "P4_2/mnm", "share_of_atoms": 0.191, "formation_energy_eV_per_atom": -0.047, "structure_is_from": "the Materials Project"}], "energy_above_that_mixture_meV_per_atom": 648}, "measured": ["Measured at an unlisted temperature: a = 7.691 Å, b = 9.290 Å, c = 10.564 Å, α = 94.50°, β = 104.17° and γ = 100.37° (Li et al., RSC Adv., 2015; COD 7219607). The relaxed volume is 4.5% smaller. In the measured cell, the relaxed fractional coordinates put every atom but H within 0.12 Å of its measured place, and every H within 0.38 Å. A measured place of H is often rough, above all where it was found with X-rays, which hardly see H and put it too near the atom that it is bonded to.", "Measured: volume 10.20 Å³/atom (296 K, diffraction)."], "notes_on_the_results": {"notes": ["DFT reaches this structure both by itself and after a learned potential has taken the relaxation's first steps. No distortion of lower symmetry was looked for, except any that an order of spins or orbitals brings, so the crystal may be unstable against one.", "The strongest bonds, judged by their lengths, form separate C₆O₁₁N₈ and NH₄ groups, and the shortest contact between those is H–O at 1.81 Å. Between atoms other than H it is O–O at 2.73 Å.", "No moments survive from a start with parallel spins.", "The band gap is indirect, from the zone-boundary point k = (0, 0, 0.5) to Γ. The least direct gap lies at Γ. Here k is in the reciprocal axes of the conventional cell."]}, "run_times": {"relaxation_and_ground_state": ["The learned potential PET-MAD, first guess at the structure, which DFT may not use (70 atoms): 47 s on 4 vCPUs (AMD EPYC).", "r²SCAN+rVV10 single point, 2 runs (70 atoms, 18 k-points, spin-polarised): 28 to 42 s each on 16 vCPUs (Intel Xeon).", "r²SCAN+rVV10 relaxation, 4 runs (70 atoms): from 25 s (12 k-points, 10 steps) to 98 s (18 k-points, 13 steps) on 16 vCPUs, summing to 3.4 min.", "r²SCAN+rVV10 single point with band energies, 2 runs (70 atoms, 18 k-points): 50 s (bands at 44 k-points) and 1.8 min (bands at 95 k-points) on 16 vCPUs (Intel Xeon).", "Together these used 2.0 vCPU-hours."]}}